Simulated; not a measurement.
{"title": "Br• breaking the Ge–Ge chain bond of (*Ge)(*GeH)GeBr₂, on Ge(110), with one H on each top Ge atom (after 1 HBr)", "sort": "a radical's attack on a chain bond", "process": "chemical etching, by neutral molecules or atoms in a vacuum, with no ions, light or solvent", "equation": "(*Ge)(*GeH)GeBr₂ + Br(g) → (*Ge)GeBr₃ + *GeH•", "notation": "A star marks an atom that is bound to the rest of the solid, a dot a dangling bond, and (g) one molecule or atom in the gas.", "surface": "Ge(110), with one H on each top Ge atom. On the reacting Ge atom, Br took the place of H. The surface had already been through (*Ge)(*GeH)₂GeBr + HBr(g) → (*Ge)(*GeH)GeBr₂ + *GeH₂. Each earlier step gave the lowest such product that a search found, whatever its barrier.", "molecules": ["Br, bromine atom"], "series": [{"series": "A radical breaks one of a surface atom's bonds (the etchant: Br; the surface: Ge(110), with one H on each top Ge atom; the site: 1; the atom's end groups: Br₂; the atom's bonds to the solid: 2; the atom that the radical attacks: the reacting one; the earlier steps: 1 × HBr; the kind of bond: one to the solid)", "what_changes": "the bond", "here": "to *GeH (a chain bond)"}, {"series": "A radical breaks one of a surface atom's bonds (the etchant: Br; the atom's end groups: Br₂; the atom's bonds to the solid: 2; the atom that the radical attacks: the reacting one; the earlier steps: 1 × HBr; the kind of bond: one to the solid)", "what_changes": "the surface and its site, and where an atom has unlike bonds the one that breaks", "here": "Ge(110), with one H on each top Ge atom; site 1; (*Ge)(*GeH)GeBr₂; bond to *GeH (a chain bond)"}, {"series": "A radical breaks one of a surface atom's bonds (the etchant: Br; the surface: Ge(110), with one H on each top Ge atom; the site: 1; the atom's end groups at first: Br; the atom that the radical attacks: the reacting one; the kind of bond: one to the solid; the earlier steps' gas: HBr)", "what_changes": "the number of earlier steps on that atom, and where an atom has unlike bonds the one that breaks", "here": "1, (*Ge)(*GeH)GeBr₂, bond to *GeH (a chain bond)"}, {"series": "A radical breaks one of a surface atom's bonds (the etchant: X; the surface: Ge(110), with one H on each top Ge atom; the site: 1; the bond: to *GeH (a chain bond); the atom's end groups: X₂; the atom's bonds to the solid: 2; the atom that the radical attacks: the reacting one; the earlier steps: 1 × HX)", "what_changes": "the halogen X", "here": "Br"}], "method": {"slab": "The slab was cut from the bulk crystal, with 5 atomic layers and an H-capped back. The lowest layer and its H are held. For this record DFT relaxed all but the 24 held atoms of the slab's 86 (Ge₆₀H₂₄Br₂), in a periodic cell of 12.00 by 11.31 Å at 90° (1.36 nm²) that is 27.5 Å high.", "dft": "Plane-wave PAW DFT, with a cutoff of 510 eV (around which the plane waves fade out), a 2×2 mesh of k-points shifted from Γ by 0.5 and 0.5 of a step, Gaussian smearing of 0.01 eV and a dipole correction. Each gas is one molecule in a box, at the same cutoff. Structures were converged on r²SCAN+rVV10's own forces, to 0.03 eV/Å unless a doubt says otherwise, by our optimiser, in which a learned potential only chooses the next point. Each energy is then a single point with a search for lower electronic states, magnetic ones included. The values in HSE06-D3(BJ), rev-vdW-DF2 and RPBE are such single points on r²SCAN+rVV10's structures, and not those methods' own minima or saddles. RPBE has no dispersion term, so can put a state that dispersion binds, as it does a large adsorbed molecule, far too high.", "search": "Paths were searched with the potential PET-MAD (PET-MAD-S 1.6, learned from r²SCAN without spin), with D3(BJ) added. From 1 choice of reacting atoms it relaxed 80 poses with the bonds half made, tried to climb from 1 of them to saddles, and drove the bonds from 26 other starts, and found 0 paths. A path, or another reaction altogether, may exist. Beside those counts, a second search from 21 new starts, with another learned potential, offered DFT no further path. Paths that begin after some other reaction were refused. Products with no other broken bond were also sought from every side of the bond. A further try sought open lines along which to lead the etchant to the bond, but none looked promising in PET-MAD, so DFT followed none.", "zero_point_terms": "They are harmonic, from the vibrations of 10 atoms at and around the reacting bonds, with all the others held.", "warnings": "The optimiser's points go through the program's interface for dynamics, which can warn of a trajectory's energy whenever the search jumps to an unrelated structure. A real change of electronic state at a given structure shows against its single point, and is then listed as a doubt."}, "known_errors": ["For five abstractions of H from silanes and germane by H or Br atoms in the gas, whose measured activation energies are 0.03 to 0.22 eV, r²SCAN+rVV10 and HSE06-D3(BJ) gave no barrier, and CCSD(T) on r²SCAN+rVV10's paths was 67% too low, so all missed our mark. The highest step of one atom's removal didn't predict the measured activation energies of eight whole etches of Si and SiO₂, and missed our mark. Three of those, all by halogens or their atoms, had a stage for which no path to a stable product was found, and the other five were off by 0.8 eV on average (about 80%).", "In a random 44 steps with a whole barrier, a harder search from another seed moved that by a mean 0.04 eV (3%), and lowered no highest saddle by over 0.05 eV, but in two it found only a barrier 0.3 or 0.5 eV (5 or 48%) higher. Of eight with a partial or stray path, it lowered one by 1.05 eV (75% of those barriers' mean). Of 11 with no barrier, it gave a saddle in one. ", "Energies are electronic ones, extrapolated to no smearing, with no zero-point, thermal or entropy terms and no spin–orbit coupling. They hold for this slab and coverage, and the slab's size wasn't varied for this case.", "A surface that earlier steps prepared may not be in its lowest form. ", "So the lack of a path doesn't show that this step is hard.", "An earlier step can leave the site far uphill, by up to 4 eV on diamond and SiC and about 1 eV on H-ended (110) faces of Si and Ge. The next step can relieve that strain, which may then be half or more of its reaction energy."], "doubts": ["Semilocal DFT spreads an unpaired electron too widely, which usually lowers a radical's barriers, and can remove them.", "Spin–orbit coupling is left out. It lowers a free halogen atom more than a bound one, so energies from the gas are too low, slightly for Cl and most for I.", "Some of these results are doubtful; see the notes after them."], "reacting_bonds": {"mechanism_searched": "The radical binds to the reacting Ge atom, and the bond parts. An attack on the bond's other atom is another step.", "where_the_product's_search_began": "directly", "bonds_to_form": ["Ge49–Br87"], "bonds_to_break": ["Ge49–Ge55"]}, "outcome": "No path for this step was found, so the barrier is unknown. The search ended thus: “The search with the potential found no path.” The product is the lowest that a separate search with the potential found, relaxed by DFT.", "values": [{"quantity": "barrier", "definition": "No path was found.", "eV": null}, {"quantity": "reaction energy, with further reactions", "definition": "The energy of the surface after the step less that of the reactants apart. It's negative where the step releases energy. It isn't that of the equation as written, since other bonds have changed too (in the surface after the step, Ge45–Ge49 parted).", "eV": {"r²SCAN+rVV10": -1.69, "HSE06-D3(BJ)": -1.43, "rev-vdW-DF2": -2.01, "RPBE": -2.15}, "agreement": "The slab's 3 methods with dispersion agree on the sign, and span 0.58 eV, or 34% of r²SCAN+rVV10's value. RPBE, without dispersion, has the same sign as r²SCAN+rVV10.", "zero_point_term_to_add_eV": {"r²SCAN+rVV10": -0.01}}], "states": {"about": "All of these are r²SCAN+rVV10's, unless a key names another method. An atom's number is its place in the cell, and a bonded neighbour is any atom within about 1.3 times the sum of the covalent radii, which at a saddle can be a mere contact. Energies count from the surface before the step, with any arriving gas far away. Stiff vibrations are the harmonic ones above 1300 cm⁻¹, of the atoms around the reacting bonds alone. Bader's charges are left out where their basins were doubtful, and on a slab with covalent bonds between like atoms, where their signs can mislead. Löwdin's are on another scale, and are too positive by the electrons that their orbitals miss, as their mean shows. Atoms' moments are Hirshfeld's. A slab's gap and edges are those of the whole thin slab at its k-points, surface states and underside included, so they aren't the material's own. Those points omit Γ, so they can overstate even the slab's gap, and serve only to compare states. The dipole is the whole cell's, and is positive where its positive end is on top.", "in_order": [{"state": "the surface before the step", "is": "a minimum", "lengths_Å": {"Ge49–Ge55": 2.48}, "stiff_vibrations_per_cm": [2056, 2114], "bonded_neighbours_Å": {"Ge49": "Br85 2.38, Br84 2.41, Ge55 2.48, Ge45 2.59", "Ge55": "H78 1.54, Ge53 2.44, Ge38 2.47, Ge49 2.48"}, "loewdin_charges_e": {"Ge49": 0.39, "Ge55": 0.1, "mean of all atoms": 0.03}, "gap_eV": {"r²SCAN+rVV10": 1.48, "HSE06-D3(BJ)": 1.88}, "band_edges_from_the_vacuum_eV": {"r²SCAN+rVV10": {"highest_filled": -5.38, "lowest_empty": -3.9}, "HSE06-D3(BJ)": {"highest_filled": -5.56, "lowest_empty": -3.68}}, "dipole_e_Å": -0.34}, {"state": "the arriving gas", "is": "an atom of Br", "bonded_neighbours_Å": {"Br87": "none"}, "loewdin_charges_e": {"Br87": 0.01, "mean of all atoms": 0.01}, "moments_muB": {"molecule": 1.0, "Br87": 1.0}}, {"state": "the surface after the step", "is": "a minimum", "energy_eV": -1.69, "lengths_Å": {"Ge49–Br87": 2.35, "Ge49–Ge55": 4.16}, "stiff_vibrations_per_cm": [2066, 2071], "bonded_neighbours_Å": {"Ge49": "Br87 2.35, Br84 2.36, Br85 2.37", "Ge55": "H78 1.54, Ge53 2.45, Ge38 2.51, Ge45 2.65", "Br87": "Ge49 2.35"}, "loewdin_charges_e": {"Ge49": 0.46, "Ge55": 0.11, "Br87": -0.17, "mean of all atoms": 0.03}, "moments_muB": {"cell": 1.0, "Ge49": 0.29, "Br85": 0.14, "Br87": 0.13, "Br84": 0.11}, "gap_eV": {"r²SCAN+rVV10": 0.06, "HSE06-D3(BJ)": 0.13}, "band_edges_from_the_vacuum_eV": {"HSE06-D3(BJ)": {"highest_filled": -5.78, "lowest_empty": -5.65}}, "dipole_e_Å": -0.66, "other_bonds_since_the_reactants": "Ge45–Ge55 formed, and Ge45–Ge49 parted"}]}, "structures": {"about": "Positions in Å of the reacting groups and the atoms that hold them, with the vacuum along +z. The minima and saddles are r²SCAN+rVV10's. The slab is periodic in its plane, so two bonded atoms may be printed a cell apart.", "the surface before the step": "Ge38 4.04 4.20 13.25; Ge45 5.93 -0.10 13.44; Ge49 5.49 1.01 15.74; Ge53 1.86 1.49 15.16; Ge55 3.89 2.85 15.32; H78 3.80 3.78 16.54; Br84 4.07 -0.01 17.39; Br85 7.25 0.93 17.33", "the surface after the step": "Ge38 4.13 4.10 13.24; Ge45 5.73 0.24 13.34; Ge49 5.67 -0.47 17.75; Ge53 2.18 1.28 15.10; Ge55 4.45 2.10 14.72; H78 5.11 2.47 16.06; Br84 5.86 -2.54 18.86; Br85 7.63 0.71 18.36; Br87 3.92 0.66 18.83"}, "notes_on_the_results": {"doubts": ["By the surface after the step, Ge45–Ge49 parted too. The equation doesn't show that, and the energies include it."]}, "run_times": ["r²SCAN+rVV10 relaxation, with the learned potential PET-MAD choosing the steps, 8 runs (84 to 87 atoms): 133 to 3,591 s each on 16 vCPUs (AMD EPYC, Intel Xeon).", "r²SCAN+rVV10 single point, with a search for lower electronic states, 8 runs (84 to 87 atoms): 127 to 742 s each on 16 vCPUs (AMD EPYC, AMD EPYC 9755, Intel Xeon, Intel Xeon 6975P-C).", "search for the lowest product with the learned potential PET-MAD and D3(BJ), 3 runs (86 to 87 atoms): 203 to 310 s each on 16 vCPUs (AMD EPYC).", "r²SCAN+rVV10 relaxation of a molecule in the DFT code, with the learned potential PET-MAD choosing the steps, 2 runs (1 to 2 atoms): 11 to 67 s each on 8 vCPUs (AMD EPYC).", "r²SCAN+rVV10 single point of a molecule in the DFT code, with a search for lower electronic states, 2 runs (1 to 2 atoms): 13 to 63 s each on 8 vCPUs (AMD EPYC).", "relaxations with the learned potential PET-MAD and D3(BJ) (86 atoms): 181 s on 8 vCPUs (AMD EPYC).", "search for the step's paths with the learned potential PET-MAD and D3(BJ), 2 runs (87 atoms): 2,291 to 2,629 s each on 16 vCPUs (AMD EPYC, Intel Xeon).", "starts for a second search with the learned potential PET-MAD and D3(BJ), 2 runs (87 atoms): 140 to 232 s each on 8 vCPUs (AMD EPYC, Intel Xeon).", "searches for saddles and their ends with a learned potential, and not DFT, 2 runs (87 atoms): 111 to 234 s each on one shared H100.", "rev-vdW-DF2 single point of a molecule in the DFT code, with a search for lower electronic states (1 atoms): 55 s on 8 vCPUs (AMD EPYC).", "RPBE single point of a molecule in the DFT code, with a search for lower electronic states (1 atoms): 26 s on 8 vCPUs (AMD EPYC).", "HSE06-D3(BJ) single point of a molecule in the DFT code, with a search for lower electronic states (1 atoms): 24 s on 8 vCPUs (AMD EPYC).", "rev-vdW-DF2 single point, with a search for lower electronic states, 3 runs (86 to 87 atoms): 151 to 654 s each on 16 vCPUs (AMD EPYC, Intel Xeon).", "RPBE single point, with a search for lower electronic states, 3 runs (86 to 87 atoms): 158 to 335 s each on 16 vCPUs (AMD EPYC, Intel Xeon).", "HSE06-D3(BJ) single point, with a search for lower electronic states, 3 runs (86 to 87 atoms): 23 to 28 s each on one H100.", "r²SCAN+rVV10 force constants by finite differences in the DFT code, 4 runs (86 to 87 atoms): 1,189 to 3,907 s each on 16 vCPUs (AMD EPYC 9755, Intel Xeon).", "r²SCAN+rVV10 force constants by finite differences in the DFT code (1 atoms): 67 s on 8 vCPUs (AMD EPYC).", "single points on a second search's paths with the learned potential PET-MAD and D3(BJ) (87 atoms): 30 s on 4 vCPUs (AMD EPYC).", "r²SCAN+rVV10 search for saddles and their ends in the DFT code, with the learned potential PET-MAD choosing the steps (87 atoms): 2,006 s on 16 vCPUs (AMD EPYC).", "search for open lines to the bond with the learned potential PET-MAD and D3(BJ) (87 atoms): 402 s on 16 vCPUs (AMD EPYC).", "search for an intact product with the learned potential PET-MAD and D3(BJ) (87 atoms): 326 s on 16 vCPUs (AMD EPYC)."]}